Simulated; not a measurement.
{"formula": "La2Pt2Ge", "space_group": "Immm", "property": "electric field gradients and quadrupole couplings", "method": {"name": "r²SCAN", "program": "dft", "known_error": "These runs use's own PAW data, which differ from the ground state's."}, "notes": ["The gradients are for atoms at rest. Vzz is the tensor's principal value of largest size. A coupling is the size of eQVzz/h, for the isotope's tabulated quadrupole moment Q (Stone, IAEA, INDC(NDS)-0833, 2021).", "Spin–orbit coupling is left out, which can move the gradients at and beside Pt. In our tests it moved some heavy elements' by next to nothing, and Bi's in Bi₂Se₃ by over half.", "We haven't compared a gradient at Pt with measurement, so the known error doesn't cover it."], "caution": "Some of these results are doubtful; see the notes after them.", "values": {"sites": {"La": {"Vzz_1e21_V_per_m2": 8.21, "asymmetry": 0.26, "isotope": "139La", "quadrupole_coupling_size_MHz": 40.9, "highest_NQR_line_MHz": 8.7}, "Pt": {"Vzz_1e21_V_per_m2": 45.3, "asymmetry": 0.17, "Vzz_axis": "along c"}, "Ge": {"Vzz_1e21_V_per_m2": -8.68, "asymmetry": 0.45, "isotope": "73Ge", "quadrupole_coupling_size_MHz": 41.1, "highest_NQR_line_MHz": 6.74}}}, "structure": {"cell": {"a": 4.59, "b": 5.697, "c": 8.698}, "sites": [["La", "4i", 0, 0, 0.3005], ["Pt", "4g", 0, 0.2606, 0], ["Ge", "2b", 0, 0.5, 0.5]], "relaxed_in": "r²SCAN", "starting_structure": "a guess, made by putting other elements into a known structure and scaling its cell"}, "ground_state": {"method": "r²SCAN", "program": "dft", "energy_above_hull_meV_per_atom": 101, "magnetic_order": "none"}, "notes_on_the_results": {"notes": ["By Löwdin's projections in the DFT code, Pt's d orbitals hold 8.97 electrons, and dxy + dx²−y² − (dxz + dyz)/2 − dz² is −0.05, with z along the axis of Vzz. These counts move charge from anions to cations, so they compare only between sites with like neighbours, and to about 0.03 electron. A positive imbalance makes Vzz more positive, but uneven p orbitals, which aren't counted, often outweigh it.", "The gradient at Pt is what is left of large parts that cancel.", "At La and Ge, a coarser mesh of k-points may change the gradient by up to a quarter, or by 0.04 × 10²¹ V/m² where it is small."]}, "run_times": {"this_property": ["r²SCAN single point with electric field gradients (5 atoms, 3,456 k-points): 92 s on 4 vCPUs (Intel Xeon).", "r²SCAN single point with electric field gradients on a coarser k-mesh as a check (5 atoms, 1,728 k-points): 66 s on 4 vCPUs (Intel Xeon).", "r²SCAN single point (5 atoms, 864 k-points): 21 s on 4 vCPUs (AMD EPYC).", "Together these used 12 vCPU-minutes."]}}